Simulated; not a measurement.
{"formula": "C9H14N2O2S2", "space_group": "P-1", "property": "band gap", "method": {"name": "HSE06, without phonons or spin–orbit coupling, but for the values that name the coupling", "program": "dft", "known_error": ""}, "notes": ["Coordinates of k are in the reciprocal axes of the conventional cell."], "values": {"band_gap_eV": 3.6, "gap_type": "indirect, but nearly direct", "valence_top_at": "zone-boundary point k = (0.5, 0, −0.5)", "conduction_bottom_at": "Γ", "least_direct_gap_eV": 3.62, "least_direct_gap_at": "Γ", "band_gap_with_spin_orbit_eV": 3.6}, "structure": {"cell": {"a": 6.455, "b": 7.035, "c": 12.569, "alpha": 101.91, "beta": 92.58, "gamma": 92.24}, "sites": [["C", "2i", 0.026, 0.4786, 0.2], ["C", "2i", 0.2828, 0.814, 0.649], ["C", "2i", 0.289, 0.9766, 0.7498], ["C", "2i", 0.2982, 0.2915, 0.2416], ["C", "2i", 0.3612, 0.1181, 0.2913], ["C", "2i", 0.377, 0.7138, 0.4263], ["C", "2i", 0.4123, 0.8802, 0.1238], ["C", "2i", 0.4346, 0.243, 0.9404], ["C", "2i", 0.4478, 0.2338, 0.4889], ["H", "2i", 0.0619, 0.4456, 0.1145], ["H", "2i", 0.0981, 0.6193, 0.2397], ["H", "2i", 0.141, 0.5236, 0.7917], ["H", "2i", 0.1722, 0.8393, 0.5864], ["H", "2i", 0.2001, 0.9373, 0.8145], ["H", "2i", 0.2307, 0.1098, 0.73], ["H", "2i", 0.2453, 0.6718, 0.667], ["H", "2i", 0.2236, 0.0405, 0.3115], ["H", "2i", 0.2743, 0.8353, 0.4307], ["H", "2i", 0.2816, 0.5901, 0.4406], ["H", "2i", 0.3124, 0.1516, 0.9653], ["H", "2i", 0.3601, 0.3348, 0.891], ["H", "2i", 0.4385, 0.6774, 0.3461], ["H", "2i", 0.4887, 0.6669, 0.9871], ["O", "2i", 0.0999, 0.3281, 0.2529], ["O", "2i", 0.4221, 0.3835, 0.2004], ["N", "2i", 0.496, 0.8177, 0.6138], ["N", "2i", 0.4892, -0.006, 0.2169], ["S", "2i", 0.163, 0.8799, 0.0824], ["S", "2i", 0.2002, 0.24, 0.5225]], "relaxed_in": "r²SCAN+rVV10", "starting_structure": "a measured one from the Crystallography Open Database"}, "ground_state": {"method": "r²SCAN+rVV10", "program": "dft", "energy_above_hull_meV_per_atom": 191, "band_gap_eV": 2.69, "magnetic_order": "none"}, "notes_on_the_results": {"notes": ["Spin–orbit coupling doesn't change the gap in r²SCAN on this structure, and so is taken not to change HSE06's."]}, "run_times": {"this_property": ["HSE06 single point with band energies (58 atoms, 18 k-points, bands at 6 k-points): 33 s on 32 vCPUs (Intel Xeon).", "r²SCAN single point, 2 runs (58 atoms): 8 s (18 k-points) and 16 s (72 k-points) on 16 vCPUs (AMD EPYC).", "r²SCAN single point with band energies, 2 runs (58 atoms, 18 k-points): 14 s (bands at 31 k-points) and 21 s (bands at 53 k-points) on 16 vCPUs.", "r²SCAN+SOC single point with band energies (58 atoms, 18 k-points, with a search for the band edges over many further k-points): 18 s on 16 vCPUs (AMD EPYC).", "Together these used 38 vCPU-minutes.", "Of these, the runs added for a study of the band edges with spin–orbit coupling (methods run: r²SCAN, r²SCAN+SOC) used 21 vCPU-minutes.", "A calculation may also rest on runs that weren't added for it."]}}